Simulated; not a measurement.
{"formula": "Sr2FeSbO6", "space_group": "I4/m", "property": "lattice thermal conductivity", "of": {"temperature_K": 300}, "method": {"name": "harmonic phonons by finite displacements in r²SCAN+U", "program": "Our DFT code for the forces and phonopy 4.13 for the interpolation, with our own scripts for the force constants and sums", "known_error": "In our tests of r²SCAN, 11 of 136 crystals with a measured structure had an imaginary mode, and in 7 crystals whose lowest mode was at 20i to 73i cm⁻¹, VASP's lay within 9 cm⁻¹ of it."}, "notes": ["Wavevectors q are in the reciprocal axes of the conventional cell.", "The values leave out spin–orbit coupling.", "The remaining notes are on the crystal's structure and ground state.", "In our tests on oxides, the gap in r²SCAN with a U missed measured ones by 0.5 eV on average, and was about as often too wide as too narrow.", "r²SCAN+U can choose the wrong magnetic order, or give one to a crystal that really has none."], "structure": {"cell": {"a": 5.582, "c": 8.003}, "sites": [["Sr", "4d", 0, 0.5, 0.25], ["Fe", "2a", 0, 0, 0], ["Sb", "2b", 0, 0, 0.5], ["O", "4e", 0, 0, 0.2524], ["O", "8h", 0.2152, 0.2891, 0]], "relaxed_in": "r²SCAN+U (U = 2.5 eV on Fe)", "starting_structure": "a calculated one from the Open Quantum Materials Database"}, "values": {"conductivity_W_per_m_K": null}, "ground_state": {"method": "r²SCAN+U", "program": "our DFT code", "energy_above_hull_meV_per_atom": 0, "magnetic_order": "antiferromagnetic"}, "notes_on_the_results": {"notes": ["No conductivity was calculated, since the Boltzmann equation needs every phonon to be real.", "There are imaginary modes at 2 of the 5 wavevectors that were calculated. The lowest calculated mode is 17i cm⁻¹ at q = (1/5, 1/5, 0). It has 80% of its kinetic energy on O and 17% on Sr. O moves furthest. So the crystal would probably distort at 0 K, unless zero-point motion prevents it. Heat can make such a structure stable, which harmonic phonons can't show. The interpolation between the waves goes down to 30i cm⁻¹, which may be its own error."]}, "run_times": {"this_property": ["Our DFT code, r²SCAN+U single point, 57 runs (spin-polarised): from 12 s (20 atoms, 108 k-points) to 2.1 min (100 atoms, 24 k-points) on 16 vCPUs (AMD EPYC), summing to 39 min.", "Our DFT code, PBEsol+U single point, 2 runs (20 atoms, spin-polarised): 10 s (36 k-points) and 26 s (150 k-points) on 4 vCPUs (AMD EPYC).", "Our DFT code, PBEsol+U relaxation (20 atoms, 36 k-points, spin-polarised, 5 steps): 9 s on 16 vCPUs (AMD EPYC).", "Our DFT code, PBEsol+U single point with band energies, 2 runs (20 atoms, 150 k-points, spin-polarised): 10 s (bands at 19 k-points) and 16 s (bands at 55 k-points) on 16 vCPUs (AMD EPYC).", "Our DFT code, PBEsol+U DFPT permittivity and Born charges with their ground state (20 atoms, 64 k-points, further k-points of its own for the field's response, spin-polarised): 27 s on 16 vCPUs (AMD EPYC).", "phonopy, phonon spectrum and thermal properties from given force constants (10 atoms): 7 s on 4 vCPUs (AMD EPYC).", "phonopy, phonon density of states from given force constants (10 atoms): 4 s on 4 vCPUs (AMD EPYC).", "Together these used 11 vCPU-hours."]}}